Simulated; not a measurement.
{"formula": "C10H22Cl2N2O4", "space_group": "P-1", "property": "electric field gradients and quadrupole couplings", "method": {"name": "r²SCAN+rVV10", "program": "dft", "known_error": "In our tests on 74 crystals, 83 quadrupole couplings of various elements lay typically 10% from the measured ones, and within 25% four times in five, though small ones can be far off."}, "notes": ["The gradients are for atoms at rest. Vzz is the tensor's principal value of largest size. A coupling is the size of eQVzz/h, for the isotope's tabulated quadrupole moment Q (Stone, IAEA, INDC(NDS)-0833, 2021). A site's number counts its element's sites in the structure's order.", "Our tests had no ²H, and no ¹⁴N in a molecule. Where water or a CH₃, NH₃ or NH₄ group turns, a measured coupling is an average, and can be far smaller.", "The remaining notes are on the crystal's structure and ground state.", "In a crystal of molecules, the gap in r²SCAN+rVV10 was typically 35 to 45% narrower than by G₀W₀ in our tests."], "caution": "Some of these results are doubtful; see the notes after them.", "structure": {"cell": {"a": 6.652, "b": 7.223, "c": 8.219, "alpha": 94.65, "beta": 94.6, "gamma": 111.2}, "sites": [["C", "2i", 0.0035, 0.4776, 0.267], ["C", "2i", 0.1447, 0.6389, 0.8884], ["C", "2i", 0.2646, 0.1525, 0.7721], ["C", "2i", 0.4285, 0.0681, 0.7153], ["C", "2i", 0.4208, 0.0457, 0.5293], ["H", "2i", 0.094, 0.5316, 0.6314], ["H", "2i", 0.079, 0.6332, 0.2452], ["H", "2i", 0.0987, 0.0532, 0.725], ["H", "2i", 0.1693, 0.2338, 0.9953], ["H", "2i", 0.2427, 0.036, 0.9929], ["H", "2i", 0.2553, 0.9525, 0.4737], ["H", "2i", 0.2952, 0.3001, 0.7334], ["H", "2i", 0.3992, 0.9225, 0.7596], ["H", "2i", 0.4375, 0.2688, 1.0042], ["H", "2i", 0.4092, 0.8331, 0.2283], ["H", "2i", 0.4573, 0.1926, 0.4858], ["O", "2i", 0.0989, 0.766, 0.9753], ["O", "2i", 0.3057, 0.59, 0.9138], ["N", "2i", 0.2802, 0.1759, 0.9545], ["Cl", "2i", 0.2182, 0.3939, 0.3295]], "relaxed_in": "r²SCAN+rVV10", "starting_structure": "a measured one from the Crystallography Open Database"}, "values": {"sites": {"C1": {"Vzz_1e21_V_per_m2": 4.78, "asymmetry": 0.1}, "C2": {"Vzz_1e21_V_per_m2": 3.7, "asymmetry": 0.12}, "C3": {"Vzz_1e21_V_per_m2": 3.61, "asymmetry": 0.25}, "C4": {"Vzz_1e21_V_per_m2": -0.59, "asymmetry": 0.84}, "C5": {"Vzz_1e21_V_per_m2": -0.47, "asymmetry": 0.38}, "H1": {"Vzz_1e21_V_per_m2": 2.74, "asymmetry": 0.07, "isotope": "2H", "quadrupole_coupling_size_MHz": 0.189, "highest_NQR_line_MHz": 0.145}, "H2": {"Vzz_1e21_V_per_m2": 2.73, "asymmetry": 0.08, "isotope": "2H", "quadrupole_coupling_size_MHz": 0.189, "highest_NQR_line_MHz": 0.145}, "H3": {"Vzz_1e21_V_per_m2": 2.68, "asymmetry": 0.07, "isotope": "2H", "quadrupole_coupling_size_MHz": 0.185, "highest_NQR_line_MHz": 0.142}, "H4": {"Vzz_1e21_V_per_m2": 2.62, "asymmetry": 0.05, "isotope": "2H", "quadrupole_coupling_size_MHz": 0.181, "highest_NQR_line_MHz": 0.138}, "H5": {"Vzz_1e21_V_per_m2": 2.74, "asymmetry": 0.03, "isotope": "2H", "quadrupole_coupling_size_MHz": 0.189, "highest_NQR_line_MHz": 0.143}, "H6": {"Vzz_1e21_V_per_m2": 2.7, "asymmetry": 0.03, "isotope": "2H", "quadrupole_coupling_size_MHz": 0.187, "highest_NQR_line_MHz": 0.141}, "H7": {"Vzz_1e21_V_per_m2": 2.67, "asymmetry": 0.04, "isotope": "2H", "quadrupole_coupling_size_MHz": 0.185, "highest_NQR_line_MHz": 0.14}, "H8": {"Vzz_1e21_V_per_m2": 2.71, "asymmetry": 0.03, "isotope": "2H", "quadrupole_coupling_size_MHz": 0.187, "highest_NQR_line_MHz": 0.142}, "H9": {"Vzz_1e21_V_per_m2": 2.27, "asymmetry": 0.03, "isotope": "2H", "quadrupole_coupling_size_MHz": 0.157, "highest_NQR_line_MHz": 0.119}, "H10": {"Vzz_1e21_V_per_m2": 2.69, "asymmetry": 0.04, "isotope": "2H", "quadrupole_coupling_size_MHz": 0.186, "highest_NQR_line_MHz": 0.141}, "H11": {"Vzz_1e21_V_per_m2": 2.71, "asymmetry": 0.03, "isotope": "2H", "quadrupole_coupling_size_MHz": 0.187, "highest_NQR_line_MHz": 0.142}, "O1": {"Vzz_1e21_V_per_m2": -13.1, "asymmetry": 0.52, "isotope": "17O", "quadrupole_coupling_size_MHz": 8.11, "highest_NQR_line_MHz": 2.32}, "O2": {"Vzz_1e21_V_per_m2": -12.6, "asymmetry": 0.53, "isotope": "17O", "quadrupole_coupling_size_MHz": 7.82, "highest_NQR_line_MHz": 2.24}, "N": {"Vzz_1e21_V_per_m2": 2.45, "asymmetry": 0.39, "isotope": "14N", "quadrupole_coupling_size_MHz": 1.21, "highest_NQR_line_MHz": 1.03}, "Cl": {"Vzz_1e21_V_per_m2": 34.5, "asymmetry": 0.03, "Vzz_axis": "towards a neighbouring C", "isotope": "35Cl", "quadrupole_coupling_size_MHz": 68.1, "highest_NQR_line_MHz": 34.0}}}, "ground_state": {"method": "r²SCAN+rVV10", "program": "dft", "energy_above_hull_meV_per_atom": 153, "magnetic_order": "none"}, "notes_on_the_results": {"notes": ["By Löwdin's projections, Cl's p orbital along the axis of Vzz holds 1.30 electrons, and the two across it 1.96 each on average. These counts move charge from anions to cations, so they compare only between sites with like neighbours, and to about 0.03 electron. In our tests such counts followed large changes of a gradient, but not always those of about 10%.", "Where the asymmetry is near 1, Vzz's sign and axis say little."]}, "run_times": {"this_property": ["r²SCAN+rVV10 single point with electric field gradients (40 atoms, 120 k-points): 14 s on 16 vCPUs (Intel Xeon).", "r²SCAN+rVV10 single point (40 atoms, 120 k-points): 42 s on 16 vCPUs (Intel Xeon).", "Together these used 15 vCPU-minutes."]}}